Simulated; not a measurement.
{"formula": "SrCrSi4O10", "space_group": "P4/ncc", "property": "vacancy", "of": {"defect": "Cr vacancy", "charge": 0}, "method": {"name": "r²SCAN+U (U = 1 eV on Cr) supercell, relaxed in a fixed cell", "program": "dft", "known_error": ""}, "notes": ["It is in an antiferromagnetic supercell of 128 atoms that repeats every 10.6 Å.", "With a U, the energy of elemental Cr has a shift that is fitted to measured formation enthalpies.", "Only the neutral defect was calculated, though in a crystal with a gap a charged one may cost less.", "The remaining notes are on the crystal's structure and ground state.", "In our tests on oxides, the gap in r²SCAN with a U missed measured ones by 0.5 eV on average, and was about as often too wide as too narrow.", "r²SCAN+U can choose the wrong magnetic order, or give one to a crystal that really has none."], "caution": "Some of these results are doubtful; see the notes after them.", "structure": {"origin_choice": 2, "cell": {"a": 7.469, "c": 15.612}, "sites": [["Sr", "4b", 0.75, 0.25, 0], ["Cr", "4c", 0.25, 0.25, 0.0859], ["Si", "16g", 0.0089, 0.0731, 0.3494], ["O", "8f", 0.5365, 0.4635, 0.25], ["O", "16g", 0.0018, 0.2114, 0.8685], ["O", "16g", 0.0105, 0.1318, 0.0858]], "relaxed_in": "r²SCAN+U (U = 1 eV on Cr)", "starting_structure": "a measured one from the Crystallography Open Database"}, "values": {"formation_energy_with_its_atom_put_in_its_element_eV": 5.69, "element_as": "Cr's fitted energy", "change_of_net_moment_muB": null}, "ground_state": {"method": "r²SCAN+U", "program": "dft", "energy_above_hull_meV_per_atom": 3, "magnetic_order": "antiferromagnetic", "kind_of_order_is_decided_in_this_method": false}, "notes_on_the_results": {"notes": ["Relaxing moves the nearest atoms: 4 O by 0.38 Å outwards on average. That counts only the distance from the site, and the whole move is up to 0.84 Å. The distances that shorten by 0.4 Å or more, to under 3.6 Å, are 4 O–Sr from 3.62 to 2.62 Å, 2 O–Si from 3.81 to 3.40 Å, 2 O–O from 3.75 to 3.13 Å, 10 O–O from 3.77 to 3.31 Å and 2 O–O from 3.77 to 3.36 Å.", "It has a net moment of 2.91 μB. This cell's electrons don't divide between the spins in whole numbers, as a lone defect's would, so its moment is unsure. The crystal's gap in r²SCAN+U is 3.23 eV, and the vacancy leaves 2.0 empty states about 0.1 eV above the valence band. Further empty levels lie down to about 0.2 eV under the conduction band.", "If Cr's charge in the crystal is +2, as was assumed, its vacancy leaves two holes. A U can hold them on single atoms, so relaxations were started with them on chosen atoms, and with none chosen. In the lowest, they go partly to 2 Cr at 5.9 Å and 1 Cr at 7.5 Å from the empty site. The moment within those atoms' spheres is 2.6 to 2.8 μB, against 3.0 in the crystal. Of the three starts, one ended in that state. The start on 1 Cr at 5.9 Å and 1 Cr at 7.5 Å didn't finish, and might be lower. The start with none chosen ended with them partly on 2 Cr at 5.9 Å, 0.03 eV higher. No start put a lone hole on a single anion. Other placements may be lower.", "A learned potential (PET-OMat) gave DFT its first guess, and found no other low minimum by pushing the atoms around this vacancy. Two further starting structures for DFT had a new bond between two of the vacancy's anions, or one anion moved into the empty site. Those gave no clearly lower form. Also relaxed: the same site from a starting structure with an anion in the empty site, 2.25 eV higher (its largest move is O's 1.15 Å and its shortest new contact is O–O at 1.47 Å).", "The crystal lies above a mixture that has elemental Cr, so Cr's chemical potential in it may be above the element's, which would raise the energy by as much.", "The remaining notes are on the crystal's structure and ground state.", "The lowest calculated mixture of competing phases rests on the fitted energy of Cr, with which that metal's compounds are usually off by 0.1 eV for each of its atoms, and seldom by over 0.3. Alloys and other metal-rich compounds of Cr are left out in r²SCAN+U, and one of them might lower the mixture.", "The magnetic order is undecided, since the lowest states are too close to rank with confidence.", "The gap depends on the order: in r²SCAN+U and on the same k-points, another state, with a net moment of 2.0 μB per formula unit, has a gap that is 0.13 eV narrower."]}, "run_times": {"this_property": ["The learned potential PET-OMat, relaxations of a supercell with a vacancy (127 atoms, 1 defect position): 5.2 min on 16 vCPUs (Intel Xeon).", "r²SCAN+U relaxation in a fixed cell, 9 runs (4 k-points, spin-polarised): from 67 s (128 atoms, 7 steps) to 12 min (127 atoms, 15 steps) on 16 vCPUs, summing to 49 min.", "r²SCAN+U relaxation in a fixed cell, with its SCF unconverged (127 atoms, 4 k-points, spin-polarised): 15 min on 16 vCPUs (Intel Xeon).", "r²SCAN+U single point, 3 runs (spin-polarised): from 9 s (64 atoms, 8 k-points) to 59 s (127 atoms, 8 k-points) on 16 vCPUs, summing to 1.9 min.", "Together these used 19 vCPU-hours.", "Its runs, timed or not, include those on the perfect crystal, but not any shared ones behind its element's energy."]}}